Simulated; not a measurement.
{"formula": "CsTl2TaO4", "space_group": "Imm2", "property": "refractive index and optical absorption", "method": {"name": "r²SCAN by independent particles, moved to HSE06's gap, without excitons, local fields, phonons or spin–orbit coupling", "program": "dft", "known_error": "In our tests on 54 crystals with direct gaps over 1.2 eV, it missed the refractive index measured below the gap by 3% on average, while Abbe numbers were about a quarter too high, and absorption near the edge was often only half the measured."}, "notes": ["If p, d or f levels of Tl form a band edge, spin–orbit coupling mixes them, which can shrink the spread between polarisations.", "The onsets share the error of HSE06's gap. In our tests on 25 oxides of early transition metals to which it gave 2 to 4 eV, HSE06 missed the measured gap, mostly an edge of absorption, by 0.4 eV on average, and was usually too wide.", "Coordinates of k are in the reciprocal axes of the conventional cell.", "The remaining notes are on the crystal's structure and ground state.", "In a wide-gap oxide of Ti, V, Nb, Ta, Mo or W, the gap in r²SCAN is typically 0 to 15% below the measured edge of absorption, by our tests."], "caution": "Some of these results are doubtful; see the notes after them.", "values": {"refractive_index_at_long_wavelengths": 1.95, "electronic_permittivity": 3.8, "refractive_index_at_589_nm": 2.01, "refractive_index_at_589_nm_by_polarisation": {"along a": 2.01, "along b": 2.03, "along c": 1.98}, "birefringence_at_long_wavelengths": 0.044, "birefringence_at_589_nm": 0.055, "abbe_number": 22, "onset_of_direct_absorption_at_1_per_μm_eV": 4.01, "onset_above_band_gap_eV": 0.03, "onset_of_direct_absorption_at_10_per_μm_eV": 4.53, "direct_absorption_at_589_nm_per_μm": 0, "efficiency_of_an_ideal_solar_cell_0.5_μm_thick_by_direct_absorption_percent": 0.0}, "structure": {"cell": {"a": 6.281, "b": 8.751, "c": 6.941}, "sites": [["Cs", "2a", 0, 0, 0], ["Tl", "4d", 0, 0.2147, 0.5178], ["Ta", "2b", 0, 0.5, 0.9869], ["O", "4c", 0.2492, 0, 0.6317], ["O", "4d", 0, 0.3263, 0.8361]], "relaxed_in": "r²SCAN", "starting_structure": "a calculated one from the Open Quantum Materials Database"}, "ground_state": {"method": "r²SCAN", "program": "dft", "energy_above_hull_meV_per_atom": 48, "magnetic_order": "none"}, "notes_on_the_results": {"notes": ["Every transition is moved up by 0.56 eV, which makes the least direct gap 3.98 eV, as in HSE06. That is also its band gap.", "The transition across r²SCAN's least direct gap, at the zone-boundary point k = (0, 1, 0), is allowed: its Kane energy 2|p|²/m is 1.63 eV, as a mean over polarisations (0.00 along a, 4.9 along b and 0.00 along c).", "Some polarisation reaches 1 per μm at 3.98 eV, and at 4.44 eV all of them do, a spread of 0.47 eV. By axis, it is first reached at 4.37 eV along a, 3.98 eV along b and 4.44 eV along c.", "Up to 11 eV, the mean ε₂, smoothed by 0.1 eV, has peaks of 4.2 at 5.9 eV and 5.6 at 7.9 eV.", "Spin–orbit coupling, which is left out, narrows the least direct gap by 0.08 eV, and may move the onsets by as much."]}, "run_times": {"this_property": ["HSE06 single point with band energies (8 atoms, 3×3×3 k-mesh, bands at 6 k-points): 27 s on 16 vCPUs (AMD EPYC).", "r²SCAN single point with independent-particle optics (8 atoms, 96 k-points, 48-point k-mesh for the optics, 77 bands, k·p interpolation between the k-points): 66 s on 4 vCPUs (Intel Xeon).", "r²SCAN single point with independent-particle optics (8 atoms, 96 k-points, 1 k-point for the optics, 22 empty bands): 18 s on 4 vCPUs (Intel Xeon).", "Together these used 13 vCPU-minutes."]}}